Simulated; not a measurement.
{"formula": "LaV3O9", "space_group": "P2_1/m", "property": "point defect", "of": {"defect": "F on O's site", "site": ["O", "4f", 0.2817, 0.1096, 0.7815]}, "method": {"name": "r²SCAN supercell at one k-point, searched from several starting structures in PBEsol, corrected for its size, and set against HSE06's band edges", "program": "VASP 6.6.1, with our DFT code for the band edges and the permittivity, and pydefect 0.10.1 for the correction", "known_error": "Twenty donors' levels were 0.15 eV from measured ones on average, but the seven deeper than 0.1 eV were 0.4 off and the worst 1.4; formation energies were 0.5 eV off for Schottky and Frenkel pairs, nearly all in halides, and a like calculation of neutral oxygen vacancies was 0.8 eV off."}, "notes": ["The remaining notes are on the crystal's structure and ground state.", "In our tests on thirteen oxides of pentavalent V, the gap in r²SCAN was from 13% narrower than the measured one to 30% wider, and more often wider."], "structure": {"cell": {"a": 4.974, "b": 9.489, "c": 7.44, "beta": 100.25}, "sites": [["La", "2e", 0.0784, 0.25, 0.0009], ["V", "2e", 0.7358, 0.25, 0.3487], ["V", "4f", 0.4441, 0.5725, 0.3011], ["O", "2e", 0.0654, 0.25, 0.3532], ["O", "2e", 0.6141, 0.25, 0.125], ["O", "2e", 0.7165, 0.25, 0.723], ["O", "4f", 0.2227, 0.0089, 0.1442], ["O", "4f", 0.2817, 0.1096, 0.7815], ["O", "4f", 0.3883, 0.5926, 0.5598]], "relaxed_in": "r²SCAN", "starting_structure": "a calculated one from the Materials Project"}, "values": {"host_band_gap_eV": 4.2, "stable_charges": [1, 0, -1], "transition_levels": [{"charges": "+1/0", "above_valence_band_eV": 2.44, "below_conduction_band_eV": 1.76}, {"charges": "0/-1", "above_valence_band_eV": 4.15, "below_conduction_band_eV": 0.05}], "formation_energy_with_fermi_level_at_valence_band_top_eV": {"+1": -2.11, "0": 0.33, "-1": 4.49}, "formation_energy_with_fermi_level_in_mid_gap_eV": 0.0, "growth_for_these_energies": {"favours_the_defect": "most", "chemical_potentials_from_elements_at_0_K_eV": {"F": -3.01, "O": -1.38}, "in_equilibrium_with": ["the phases into which the crystal would decompose, in its place", "solid LaVO₄ from the Materials Project", "solid LaF₃ from the Materials Project", "solid V₆O₁₃ from the Materials Project"]}, "unpaired_electrons": {"+1": 0, "0": 1, "-1": 0}, "capture_of_a_carrier": {"charge_before": 0, "captures": "hole", "zero_phonon_line_eV": 2.44, "relaxation_energy_eV": 0.86, "mean_phonon_energy_meV": 79, "huang_rhys_factor": 10.9, "classical_barrier_to_nonradiative_capture_eV": 0.72, "emission_peak_if_radiative_eV": 1.58, "emission_width_at_300_K_eV": 0.64}}, "ground_state": {"method": "r²SCAN", "program": "our DFT code", "energy_above_hull_meV_per_atom": 14, "magnetic_order": "none"}, "notes_on_the_results": {"notes": ["Charges from +1 to −1 were calculated, in a supercell of 78 atoms whose images lie 9.5 Å apart. There, at one mean-value k-point, away from Γ, VASP relaxed nine defect structures with PBEsol, and then, with r²SCAN, the best at each charge that the defect held. A relaxation stops, often at its first step in the second functional, once it is predicted to gain under 4 meV more in the first or 8 meV in the second, and that gain is counted. One that runs out of steps may have up to 50 meV left. The size correction (after Kumagai and Oba) uses a static permittivity of 10 to 20 by axis. Of three sites it is on the one that is lowest at a charge of +1, by 0.29 and 0.86 eV in PBEsol. Its other charges were started only there, and on another site its levels may differ. Of the six sites that O has, only three were calculated.", "Aligned by the mean electrostatic potential, HSE06's valence-band top lies 0.69 eV below r²SCAN's, and its conduction-band bottom 0.62 eV above r²SCAN's, whose gap is 2.89 eV with the supercell's settings. Unless it is said below, a deep level stays put while those edges move, so its depth changes by that edge's shift.", "At a charge of +1, it has 1 V at 1.80 Å and 1 La at 2.52 Å, where O had 1 V at 1.63 Å and 1 La at 2.46 Å. At a charge of 0, with one unpaired electron and 81% of the atoms' spin on one V, it has 1 V at 1.86 Å and 1 La at 2.42 Å, where O had 1 V at 1.63 Å and 1 La at 2.46 Å. At a charge of −1, it has 1 V at 1.86 Å and 1 La at 2.44 Å, where O had 1 V at 1.63 Å and 1 La at 2.46 Å.", "These energies put the crystal 14 meV per atom above its competing phases of other formulas, which is within the functional's error, so it is taken as level with them, which narrows the chemical potentials' range or fixes them.", "At a charge of 0 the defect can capture a hole from the valence-band top, which frees 2.44 eV. The atoms then move, by 2.0 amu^½ Å in mass-weighted distance, and give 0.86 eV to phonons, so the emission peaks at 1.58 eV. Of that relaxation, 0.28 eV is the correction for the cell's size, mostly for the ions' polarisation beyond it. The motion and its forces are only those within the cell. By the forces that set off that motion, the phonons' mean energy is 79 meV, and so the Huang–Rhys factor is 11. That makes the band 0.61 eV wide at half its height in the cold, and 0.64 eV at 300 K. The two states' parabolas cross 0.72 eV up, which is the classical barrier to capture without light. Any error in HSE06's gap passes into these energies. Stiff modes rule the phonons' mean energy, so the Huang–Rhys factor is a lower bound. The hole is taken from its band's edge, though by this method it first traps itself in this crystal, by 0.57 eV, which would lower the zero-phonon line by as much. In our tests in GaN, this method's emission peaks were 0.15 to 0.9 eV too low.", "F₂ and O₂ are taken as no richer than at 1000 K and 1 bar, and all else is at 0 K. With the Fermi level less than 2.11 eV above the valence-band top its energy is below zero, so it would form until it had pushed the Fermi level back.", "The level (0/−1) lies inside r²SCAN's own conduction band, and would leave the gap if it moved with that edge to HSE06's. The level (0/−1) lies so near the conduction-band bottom that the charge −1 may not be stable. By this method, the last electron at a charge of −1 is bound hardly more deeply, if at all, than one that traps itself in the perfect crystal, which gains 0.50 eV with its self-interaction avoided. So it may belong or pass to the host, and that charge may not be stable. Only the nearest neighbours are listed, so longer bonds may be left out. In such a compound of V, HSE06's gap may be too wide as well as too narrow, and the levels' depths err with it. The edges' error also passes into the formation energies of charged states, and of those with a shallow or localised carrier."]}, "run_times": {"this_property": ["Our DFT code, r²SCAN single point (26 atoms, 24 k-points): 10 s on 4 vCPUs (AMD EPYC).", "Our DFT code, HSE06 single point with band energies (26 atoms, 24 k-points, bands at 3 k-points): 2.2 min on 16 vCPUs (AMD EPYC).", "Our DFT code, r²SCAN single point with band energies (26 atoms, 63 k-points, bands at 4 k-points): 9 s on 16 vCPUs (AMD EPYC).", "Our DFT code, r²SCAN DFPT Γ-point phonons, permittivity and Born charges with their ground state (26 atoms, 48 k-points, further k-points of its own for the field's response): 98 s on 16 vCPUs (AMD EPYC).", "pydefect, finite-size charge corrections, 11 runs: 1 to 3 s each on 4 vCPUs (AMD EPYC), summing to 23 s.", "Its runs, timed or not, include those on the perfect crystal, and any on an element, but not those behind its hull of competing phases."]}}